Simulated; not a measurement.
{"formula": "RbCa2Nb3O10", "space_group": "P4/mmm", "property": "orbital make-up of the electronic states", "method": {"name": "r²SCAN, with Löwdin's projections of the states", "program": "our DFT code", "known_error": "In our tests on 61 crystals, our DFT code and VASP agreed within 0.05 eV on a centre and 1 point on a share nine times in ten, but another choice of orbitals often changes a share by 10 to 60% of itself, and typically moves a centre by 0.1 eV, or by 0.3 for an early metal's d and 0.7 for a metal's p."}, "notes": ["Our DFT code projects the states on free atoms' orbitals, made orthogonal by Löwdin's method, and our own script averages over energy, so counts and shares are approximate.", "A shell's centre is the mean energy of the middle 80% of its filled states, over all its element's atoms, and its marks are the means around their 10% and 90% points. Its count includes its share of the bonds, so a formally empty shell has one too.", "What a shell has below the lowest energy that is counted, as in the 2s bands of N, O and F, is left out, so its count can be short.", "Energies are from the valence-band top, and states are counted down to −12 eV, or −17 for Rb 4p. A shell may have gaps between its marks, so its centre is a mean and needn't be a level. Weight in a distant band can pull a mark far out, and the centre too.", "The shares of the highest filled and the lowest empty state are means over any states that are degenerate with them. Those within 0.3 eV can differ, since a flatter band nearby can outweigh that state.", "The rest of the states lies in shells that aren't named, such as most elements' outer s, or in no orbital, as between the atoms. Most metals' empty p shells aren't projected on, so their neighbours' counts and shares take in part of that weight.", "The empty d shell of Ca is projected on for the shares, and not for the counts.", "The d shell of Ca is wide enough to take in part of the neighbours' states, so its weight in the filled states can be too high.", "These states are calculated without spin–orbit coupling, which would split Rb 4p.", "The remaining notes are on the crystal's structure and ground state.", "A real form can lie above another if it is made at high pressure or temperature. DFT can also misrank two forms, as r²SCAN puts rutile above anatase, and hcp Co above bcc.", "The gap in r²SCAN is typically 20 to 30% too narrow, by our tests."], "caution": "The crystal's structure or ground state is in some doubt; see the notes after the results.", "values": {"filled_shells": {"Rb 4p": {"electrons_per_atom": 6.0, "centre_eV": -9.24, "lower_mark_eV": -9.4, "upper_mark_eV": -9.0}, "Nb 4d": {"electrons_per_atom": 2.6, "centre_eV": -3.83, "lower_mark_eV": -5.1, "upper_mark_eV": -2.0}, "O 2p": {"electrons_per_atom": 5.0, "centre_eV": -2.35, "lower_mark_eV": -4.6, "upper_mark_eV": -0.7}}, "shares_within_0.3_eV_of_the_valence_band_top_percent": {"O 2p": 98, "Ca 3d": 1, "the rest": 1}, "shares_within_0.3_eV_of_the_conduction_band_bottom_percent": {"Nb 4d": 95, "O 2p": 3, "Ca 3d": 2}, "shares_of_the_highest_filled_state_percent": {"O 2p": 99, "the rest": 1}, "shares_of_the_lowest_empty_state_percent": {"Nb 4d": 97, "Ca 3d": 3}}, "structure": {"cell": {"a": 3.907, "c": 15.058}, "sites": [["Rb", "1a", 0, 0, 0], ["Ca", "2g", 0, 0, 0.3506], ["Nb", "1d", 0.5, 0.5, 0.5], ["Nb", "2h", 0.5, 0.5, 0.2179], ["O", "2e", 0, 0.5, 0.5], ["O", "2h", 0.5, 0.5, 0.1005], ["O", "2h", 0.5, 0.5, 0.3708], ["O", "4i", 0, 0.5, 0.2464]], "relaxed_in": "r²SCAN", "starting_structure": "a calculated one from the Materials Project"}, "ground_state": {"method": "r²SCAN", "program": "our DFT code", "energy_above_hull_meV_per_atom": 46, "magnetic_order": "none"}, "notes_on_the_results": {"notes": ["The highest energy at which Rb 4p holds most of the states is −8.93 eV, and the next band begins 2.90 eV above that.", "The remaining notes are on the crystal's structure and ground state.", "The crystal lies 46 meV per atom above another structure of this formula, one from OQMD in space group Pc."]}, "run_times": {"this_property": ["Our DFT code, r²SCAN single point with density of states, 2 runs (16 atoms, 147 k-points, 784-point k-mesh for the density of states): 13 to 16 s each on 16 vCPUs (AMD EPYC).", "Of these, the runs added for the analysis of the shells (methods run: r²SCAN) used 3.5 vCPU-minutes.", "Of these, the runs added for the analysis of the band edges (methods run: r²SCAN) used 4.3 vCPU-minutes.", "A calculation may also rest on runs that weren't added for it."]}}